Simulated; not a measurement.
{"formula": "Li4Ho3SbSe8", "space_group": "R-3m", "property": "relaxed structure and formation energy", "method": {"name": "r²SCAN", "program": "our DFT code", "known_error": "On compounds of trivalent lanthanides with 4f in the core in our tests, it missed measured volumes by 1.5% and five formation enthalpies by 0.1 eV per atom on average. Its competing phases and elements may have used any of our builds. Put on one zero, their energies agreed within 0.13 meV per atom in nine of ten, but about one magnetic run in fifty ended in another state."}, "notes": ["A learned potential took the relaxation's first steps, and DFT finished it. No distortion of lower symmetry was looked for, except any that an order of spins or orbitals brings, so the crystal may be unstable against one.", "The values with spin–orbit coupling rest on a further run, with no atom moved. All the others leave it out.", "The hull is built from a list of measured and predicted phases of these elements, in the same method. Most of those were relaxed by a learned potential and then loosely by DFT, which in a few left the potential's cell as it was.", "A label such as Li1 counts that element's sites, in the structure's order.", "The formation energy is relative to bcc Li, hcp Ho (taken without spin, though weak 5d moments would lower that metal by about 20 meV per atom in r²SCAN with 4f frozen), rhombohedral Sb and trigonal Se.", "Our list of phases has no other structure of this formula, so none was compared.", "Ho is calculated as trivalent, with its 4f electrons held in the core, so their moment and levels are left out. Its PAW file is pslibrary's, regenerated with an added f projector that was set by agreement with VASP.", "Holding 4f in the core leaves false steps in formation energy from one lanthanide to the next. The energy above the hull mostly cancels these steps. A frozen 4f shell overstates the lanthanides' contraction. In our r²SCAN tests against measured cells, insulators' volumes were typically 2% too large with Pr or Nd and 1 to 2% too small with Dy to Tm, against 0.5% too large with Y, La or Lu.", "The gap in r²SCAN is typically 20 to 30% too narrow, by our tests.", "Its values with spin–orbit coupling are our DFT code's without it, plus the changes that VASP finds in r²SCAN, since our DFT code can't add it with our PAW files that hold 4f electrons in the core."], "caution": "Some of these results are doubtful; see the notes after them.", "structure": {"cell": {"a": 8.094, "c": 19.446}, "sites": [["Li", "3a", 0, 0, 0], ["Li", "9e", 0.5, 0, 0], ["Ho", "9d", 0.5, 0, 0.5], ["Sb", "3b", 0, 0, 0.5], ["Se", "6c", 0, 0, 0.2499], ["Se", "18h", 0.166, 0.834, 0.0828]], "relaxed_in": "r²SCAN", "before_relaxation": {"source": "a calculated one from the Alexandria database", "space_group": "R-3m", "cell": {"a": 8.129, "c": 19.499}, "sites": [["Li", "3a", 0, 0, 0], ["Li", "9e", 0.5, 0, 0], ["Ho", "9d", 0.5, 0, 0.5], ["Sb", "3b", 0, 0, 0.5], ["Se", "6c", 0, 0, 0.2504], ["Se", "18h", 0.1661, 0.8339, 0.0822]]}}, "values": {"formation_energy_eV_per_atom": -1.645, "energy_above_hull_meV_per_atom": 7, "band_gap_eV": 1.87, "density_g_per_cm3": 5.76, "volume_Å3_per_atom": 22.98, "magnetic_order_without_4f_moments": "none", "formation_energy_with_spin_orbit_eV_per_atom": -1.639, "band_gap_with_spin_orbit_eV": 1.85, "dimensions_of_bonding": 3, "is_polar": false, "nearest_neighbours_Å": {"Li–Se": 2.83, "Ho–Se": 2.84, "Sb–Se": 2.86}, "neighbours": {"Li1": "6 Se at 2.83 Å [LiSe₆ octahedron]", "Li2": "6 Se (4 at 2.84 and 2 at 2.85 Å) [LiSe₆ octahedron]", "Ho": "6 Se (2 at 2.84 and 4 at 2.85 Å) [HoSe₆ octahedron]", "Sb": "6 Se at 2.86 Å [SbSe₆ octahedron]", "Se1": "3 Ho at 2.84 Å and 3 Li at 2.85 Å", "Se2": "3 Li (1 at 2.83 and 2 at 2.84 Å), 2 Ho at 2.85 Å and 1 Sb at 2.86 Å"}, "shortest_distances_of_other_pairs_Å": {"Li–Ho": 4.0, "Li–Sb": 4.0}, "lowest_mixture_of_other_formulas": [{"formula": "LiHoSe2", "space_group": "R-3m", "share_of_atoms": 0.75, "formation_energy_eV_per_atom": -1.963, "structure_is_from": "the Materials Project"}, {"formula": "LiSbSe2", "space_group": "C2/c", "share_of_atoms": 0.25, "formation_energy_eV_per_atom": -0.718, "structure_is_by_analogy": true}], "energy_above_that_mixture_meV_per_atom": 7}, "notes_on_the_results": {"notes": ["Through its 6 Se, Li1 shares edges with 6 Li and 6 Ho, and corners with 6 Sb. Through its 6 Se, Li2 shares edges with 6 Li, 4 Ho and 2 Sb, and corners with 6 Ho. Through its 6 Se, Ho shares edges with 6 Li, 4 Ho and 2 Sb, and corners with 6 Li. Through its 6 Se, Sb shares edges with 6 Li and 6 Ho, and corners with 6 Li.", "No moments survive from a start with parallel spins.", "Whether the band gap is direct is left open, since the calculated cell is nearly 4 copies of a smaller one, whose bands it folds together.", "In VASP's r²SCAN, the gap with spin–orbit coupling is 1.87 eV, against 1.89 eV without it."]}, "run_times": {"relaxation_and_ground_state": ["The learned potential PET-OMat, first guess at the structure, which DFT may not use (16 atoms): 10 s on 4 vCPUs (AMD EPYC).", "Our DFT code, r²SCAN single point, 2 runs (16 atoms): 20 s (3×3×3 k-mesh, spin-polarised) and 28 s (5×5×5 k-mesh) on 4 vCPUs (Intel Xeon).", "Our DFT code, r²SCAN relaxation (16 atoms, 3×3×3 k-mesh, 5 steps): 15 s on 4 vCPUs (Intel Xeon).", "Our DFT code, r²SCAN single point with band energies, 2 runs (16 atoms, 3×3×3 k-mesh): 10 s (bands at 46 k-points) and 12 s (bands at 42 k-points) on 16 vCPUs (Intel Xeon)."]}}